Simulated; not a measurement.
{"formula": "Ag2SnTeS2", "space_group": "Imm2", "property": "surface energy and band edges", "of": {"face": "(0 1 1)", "terminations": ["half a plane of Ag, with Te at 0.54 Å beneath it as cut", "half a plane of Ag, with S at 1.26 Å beneath it as cut"]}, "method": {"name": "r²SCAN+rVV10 on a slab", "program": "dft"}, "notes": ["The cut leaves half of one plane on each side, and a face that ends in a whole plane can have very different values.", "The cut breaks 5.1 Ag–S (2.52 to 2.53 Å) and 5.1 Ag–Te (2.85 Å) bonds per nm², for the two new faces together.", "The slab's two sides differ, so its energy and stress are their means, and any pair of numbers is in the order of the terminations.", "The slab is bare and stoichiometric. A learned potential (PET-OMat) chose its cut.", "The values leave out spin–orbit coupling.", "The remaining notes are on the crystal's structure and ground state.", "r²SCAN+rVV10 puts Cu's and Ag's filled d levels too high, so such a compound's gap is typically 0.6 to 1.1 eV too narrow, and can close."], "caution": "Some of these results are doubtful; see the notes after them.", "structure": {"cell": {"a": 4.295, "b": 12.346, "c": 6.053}, "sites": [["Ag", "4d", 0, 0.3155, 0], ["Sn", "2a", 0, 0, 0.0825], ["Te", "2b", 0, 0.5, 0.284], ["S", "4d", 0, 0.1661, 0.286]], "relaxed_in": "r²SCAN+rVV10", "starting_structure": "a calculated one, made by putting other elements into a structure from the Materials Project or the Crystallography Open Database and relaxing it with the learned potential PET-OMat", "slab": {"atoms": 48, "thickness_A": 21.7, "surface_cell": {"a": 7.2, "b": 8.59, "gamma": 107.3}}}, "values": {"mean_surface_energy_J_per_m2": null, "ionisation_energy_eV": null, "electron_affinity_eV": null}, "ground_state": {"method": "r²SCAN+rVV10", "program": "dft", "energy_above_hull_meV_per_atom": 67, "magnetic_order": "none"}, "notes_on_the_results": {"notes": ["As cut, the slab seems to have an electric field inside, from a polar cut or from charge that passes between its sides, and it wasn't relaxed. Another termination of this face needn't have one. Such a field tilts a slab's levels, and makes its energy depend on its thickness. So its figures are unreliable, and none is given as a value."], "on_the_method": {"known_error": "None applies, since it gives no value."}}, "run_times": {"this_property": ["The learned potential PET-OMat, first guess at the structure, which DFT may not use (6 atoms): 7 s on 4 vCPUs (Intel Xeon).", "The learned potential PET-OMat, screening and relaxations of candidate slabs, 5 runs (at most 128 atoms): from 23 s (1 face) to 2.5 min (14 faces) on 16 vCPUs, summing to 6.2 min.", "r²SCAN+rVV10 single point, 16 runs: from 18 s (12 atoms, 112 k-points) to 6.7 min (84 atoms, 32 k-points, cell with vacuum) on 16 vCPUs (AMD EPYC), summing to 29 min.", "r²SCAN+rVV10 single point, 8 runs: from 16 s (6 atoms, 160 k-points) to 47 s (18 atoms, 35 k-points, cell with vacuum) on 4 vCPUs (AMD EPYC), summing to 3.8 min.", "r²SCAN+rVV10 relaxation in a fixed cell, 3 runs (cell with vacuum): from 26 s (24 atoms, 24 k-points, 4 steps) to 89 s (48 atoms, 8 k-points, 7 steps) on 16 vCPUs (AMD EPYC), summing to 2.5 min.", "r²SCAN+rVV10 single point with band energies (24 atoms, 35 k-points, bands at 26 k-points, cell with vacuum): 50 s on 16 vCPUs (AMD EPYC).", "r²SCAN+rVV10 single point with band energies (6 atoms, 135 k-points, bands at 1 k-point): 9 s on 4 vCPUs (AMD EPYC).", "HSE06 single point with band energies (6 atoms, 135 k-points, bands at 4 k-points): 42 s on 16 vCPUs (Intel Xeon).", "HSE06 single point, 2 runs: 60 s (6 atoms, 135 k-points) and 2.9 min (18 atoms, 12 k-points, cell with vacuum) on 16 vCPUs.", "Together these used 12 vCPU-hours.", "These runs were for 7 cuts of its faces together."]}}